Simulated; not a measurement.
{"formula": "BaTiS3", "space_group": "P2_1/m", "property": "refractive index and optical absorption", "method": {"name": "r²SCAN+rVV10 by independent particles, moved to HSE06's gap, without excitons, local fields, phonons or spin–orbit coupling", "program": "dft", "known_error": "In our tests on 54 crystals with direct gaps over 1.2 eV, it missed the refractive index measured below the gap by 3% on average, while Abbe numbers were about a quarter too high, and absorption near the edge was often only half the measured."}, "notes": ["The onsets share the error of HSE06's gap. In our tests on 150 semiconductors to which it gave 1 to 4 eV, HSE06 missed the measured gap by 0.3 eV on average, and was up to about 1 eV too narrow in ionic ones.", "Coordinates of k are in the reciprocal axes of the conventional cell.", "The remaining notes are on the crystal's structure and ground state.", "The gap in r²SCAN+rVV10 is typically 20 to 30% too narrow, by our tests."], "caution": "The crystal's structure or ground state is in some doubt; see the notes after the results.", "structure": {"cell": {"a": 6.195, "b": 6.494, "c": 6.13, "beta": 100.67}, "sites": [["Ba", "2e", 0.1512, 0.25, 0.3205], ["Ti", "2e", 0.5795, 0.25, 0.9421], ["S", "2e", 0.8876, 0.25, 0.8094], ["S", "4f", 0.3661, 0.5117, 0.7479]], "relaxed_in": "r²SCAN+rVV10", "starting_structure": "a calculated one from the Alexandria database"}, "values": {"refractive_index_at_long_wavelengths": 2.65, "electronic_permittivity": 7.0, "refractive_index_at_589_nm": 3.24, "refractive_index_at_589_nm_by_polarisation": {"nearly perpendicular to the ab plane": 2.74, "at 5° from a": 2.88, "along b": 3.97}, "birefringence_at_long_wavelengths": 0.351, "birefringence_at_589_nm": 1.23, "abbe_number": null, "onset_of_direct_absorption_at_1_per_μm_eV": 1.97, "onset_above_band_gap_eV": 0.15, "onset_of_direct_absorption_at_10_per_μm_eV": 2.21, "direct_absorption_at_589_nm_per_μm": 2.3, "efficiency_of_an_ideal_solar_cell_0.5_μm_thick_by_direct_absorption_percent": 21.5}, "measured": ["Measured on BaTiS3 (P63/mmc): refractive index 2.61 (in the basal plane, polarised FTIR with ellipsometry).", "Measured on BaTiS3 (hexagonal, P63cm): size of the birefringence 0.76 (single crystal, maximum value).", "Measured on BaTiS3 (P63cm): size of the birefringence 0.8 (at 4000 nm, polarised FTIR reflectance with ellipsometry)."], "ground_state": {"method": "r²SCAN+rVV10", "program": "dft", "energy_above_hull_meV_per_atom": 37, "magnetic_order": "none"}, "notes_on_the_results": {"notes": ["Every transition is moved up by 0.64 eV, which makes the least direct gap 1.89 eV, as in HSE06. The band gap in HSE06 is 1.82 eV, and without phonons nothing is absorbed between the two.", "The transition across r²SCAN+rVV10's least direct gap, at a point near k = (0.33, 0, −0.5), is weak: its Kane energy 2|p|²/m is 0.10 eV, as a mean over polarisations. The first transition at that point whose mean Kane energy is 1 eV or more lies 0.36 eV higher.", "Some polarisation reaches 1 per μm at 1.91 eV, and at 2.67 eV all of them do, a spread of 0.76 eV. The first polarisation lies along b and the last at 14° from a, 90° apart.", "Up to 9 eV, the mean ε₂, smoothed by 0.1 eV, has peaks of 3.5 at 2.3 eV, 8.3 at 3.7 eV, 7.4 at 5.3 eV and 5.8 at 7.5 eV.", "Light of 589 nm lies above the direct gap, so the index there is the real part of a complex one, which we haven't tested and which can change fast with the wavelength. The mean index doesn't rise from 656 nm to 486, where it is 3.02 and 2.95, so it has no Abbe number.", "Sunlight (AM1.5G) offers 19.1 mA/cm² above the band gap of 1.82 eV, of which a film 500 nm thick on a mirror, with no reflection at its front, absorbs 15.4 by direct transitions. With only the radiative loss of a perfect absorber with that gap, a film's efficiency would be 21.5%.", "The remaining notes are on the crystal's structure and ground state.", "The crystal lies 37 meV per atom above another structure of this formula, one from Alexandria in space group Cc.", "Another structure of this formula, one from the Materials Project in space group P6_3/mmc, lies 26 meV per atom below the crystal."]}, "run_times": {"this_property": ["HSE06 single point with band energies (10 atoms, 72 k-points, bands at 4 k-points): 17 s on 16 vCPUs (AMD EPYC).", "r²SCAN+rVV10 single point with independent-particle optics (10 atoms, 72 k-points, 36-point k-mesh for the optics, 105 bands, k·p interpolation between the k-points): 58 s on 4 vCPUs (AMD EPYC).", "r²SCAN+rVV10 single point with independent-particle optics (10 atoms, 72 k-points, 1 k-point for the optics, 36 empty bands): 24 s on 4 vCPUs (AMD EPYC).", "Together these used 10 vCPU-minutes."]}}